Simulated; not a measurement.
{"formula": "Pb2O(CO3)", "space_group": "P2_12_12_1", "property": "band gap under pressure", "method": {"name": "r²SCAN, from cells of slightly less and more volume with the shape and atoms relaxed, at 0 K", "program": "dft", "known_error": "In our tests of r²SCAN on nine mostly stiff crystals without moments, the gap's dE/d ln V was on average 1.0 eV from the measured one and its dE/dP 7 meV per GPa, though a soft crystal's error per GPa can be many times that."}, "notes": ["The slopes leave out spin–orbit coupling, which can change them.", "The remaining notes are on the crystal's structure and ground state.", "The gap in r²SCAN is typically 20 to 30% too narrow, by our tests.", "With spin–orbit coupling a gap in r²SCAN is usually too narrow, so it needn't be nearer the real one than the gap without."], "caution": "Some of these results are doubtful; see the notes after them.", "structure": {"cell": {"a": 5.154, "b": 9.412, "c": 9.29}, "sites": [["Pb", "4a", 0.0116, 0.0479, 0.0745], ["Pb", "4a", 0.0454, 0.2393, 0.6536], ["C", "4a", 0.0093, 0.5037, 0.1069], ["O", "4a", 0.0159, 0.4933, 0.9676], ["O", "4a", 0.0429, 0.8172, 0.0683], ["O", "4a", 0.2072, 0.9997, 0.3264], ["O", "4a", 0.2237, 0.517, 0.1768]], "relaxed_in": "r²SCAN", "starting_structure": "a measured one from the Crystallography Open Database"}, "values": {"gap_slope_with_pressure_meV_per_GPa": -21.9, "gap_slope_with_log_volume_eV": 0.36, "least_direct_gap_slope_with_log_volume_eV": 0.1, "hydrostatic_bulk_modulus_GPa": 16.5}, "ground_state": {"method": "r²SCAN", "program": "dft", "energy_above_hull_meV_per_atom": 0, "band_gap_eV": 3.88, "band_gap_with_spin_orbit_eV": 3.56, "magnetic_order": "none"}, "notes_on_the_results": {"notes": ["With 2% less and more volume (steps of 0.02 in ln V), and the shape and atoms relaxed, the pressure changes by +0.36 and −0.30 GPa, which is a bulk modulus of 16.5 GPa. Each 1% of volume changes a by 0.10%, b by 0.81% and c by 0.09%.", "The r²SCAN gap changes by −8 meV when squeezed and by +7 meV when stretched, so dE/d ln V is 0.36 eV and dE/dP is −21.9 meV per GPa.", "The least direct gap changes by −1 meV when squeezed and by +3 meV when stretched, so its dE/d ln V is 0.10 eV and its dE/dP is −6.1 meV per GPa. The two sides differ, so that slope is rough.", "A slope of under 1 eV in the volume is within the method's error, so even its sign is unsure."]}, "run_times": {"this_property": ["r²SCAN relaxation in a fixed cell, 6 runs (28 atoms, 90 k-points): from 19 s (1 step) to 75 s (7 steps) on 16 vCPUs (AMD EPYC), summing to 4.6 min.", "r²SCAN single point with band energies, 3 runs (28 atoms, 24 k-points): from 19 s to 22 s (both of those: bands at 54 k-points) on 16 vCPUs (AMD EPYC), summing to 63 s.", "Together these used 90 vCPU-minutes."]}}